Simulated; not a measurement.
{"title": "On bare anatase TiO₂(101), MoF₆ hands one F to one Ti atom, while the rest of it bonds to an O atom", "sort": "barrier of a ligand's transfer to an oxide", "process": "A model of a step in thermal atomic layer etching. Materials and reagents are varied systematically, so this pair needn't be a known or workable etch.", "equation": "O* + MoF₆ → O–MoF₅* + F*", "notation": "A star marks what is bound to the surface. Each gas is the one written molecule, though some would condense or form dimers, as those of Al and Ga do strongly.", "surface": "bare anatase TiO₂(101). The reacting atom is one of the top Ti atoms, chosen for its low coordination. It starts with 5 O as neighbours. Only paths that hand the ligand to that atom were searched.", "series": [{"series": "On oxides, MoF₆ hands one F to a metal atom, while the rest of it bonds to an O atom", "what_changes": "the surface", "here": "bare anatase TiO₂(101)"}, {"series": "On bare anatase TiO₂(101), a reagent hands one F to one Ti atom, while the rest of it bonds to an O atom", "what_changes": "the reagent", "here": "MoF₆"}], "method": {"slab": "The slab was cut from the bulk crystal, with 4 corrugated layers, of which the lowest is held. Its back is bare and relaxed. For this record DFT relaxed all but the 48 held atoms of the slab's 192 (Ti₆₄O₁₂₈), in a periodic cell of 12.73 by 12.73 Å at 107° (1.55 nm²) that is 30 Å high.", "dft": "Plane-wave PAW DFT, with a cutoff of 570 eV (around which the plane waves fade out), the Γ point alone, Gaussian smearing of 0.02 eV and a dipole correction. Each gas is one molecule in a box, at the same cutoff. Structures were converged on r²SCAN+rVV10's own forces, to 0.03 eV/Å unless a doubt says otherwise, by our optimiser, in which a learned potential only chooses the next point. Each energy is then a single point with a search for lower electronic states, magnetic ones included. The values in HSE06-D3(BJ), rev-vdW-DF2 and RPBE are such single points on r²SCAN+rVV10's structures, and not those methods' own minima or saddles. RPBE has no dispersion term, so can put a state that dispersion binds, as it does a large adsorbed molecule, far too high.", "search": "Paths were searched with the potential PET-MAD (PET-MAD-S 1.6, learned from r²SCAN without spin), with D3(BJ) added. From 48 choices of reacting atoms it relaxed 217 poses with the bonds half made, tried to climb from 34 of them to saddles, and drove the bonds from 20 other starts, and found 10 paths, repeats included. The choices were of these sorts: Mo goes to a bridging O of the same Ti atom; Mo goes to a bridging O that isn't bonded to that Ti atom. 2 of the lowest paths were then tried in DFT. The record gives one that runs downhill from the gas if there is one, and otherwise the lowest, preferring those without side reactions. Each saddle has a negative curvature in DFT, and was followed down on both sides. A lower path, or another reaction altogether, may exist. Any barrier between the gas and the path's start wasn't searched for in DFT.", "zero_point_terms": "They are harmonic, from the vibrations of 14 atoms at and around the reacting bonds, with all the others held.", "warnings": "The optimiser's points go through the program's interface for dynamics, which can warn of a trajectory's energy whenever the search jumps to an unrelated structure. A real change of electronic state at a given structure shows against its single point, and is then listed as a doubt."}, "known_errors": ["This sort of step hasn't been checked against measurements on surfaces.", "A search with twice the effort and another seed led DFT to a highest saddle or a product over 0.1 eV lower in 8 of 28 repeated cases (by up to 1.19 eV), and to another sort of outcome in 3. On bare oxides alone, it found a lower one in 4 of 7. A finer k-mesh changed 14 cases' energies by 0.003 eV on average (0.4% of their mean size), and by at most 0.01.", "Molecules and crystals passed our check of the changes between like cases, against measured or tabulated enthalpies, which include the vibrations that these energies lack. r²SCAN+rVV10's mean errors, with their shares of the enthalpies' mean size, were 0.17 eV (5%) for 19 sublimations of halides, 0.10 eV (9%) for 13 gaseous dimers and adducts, 0.31 eV (33%) for 9 gas reactions that each exchange two to four F for Cl (half of it from InF₃ alone) and 0.33 eV (35%) for 4 reactions that form gaseous acetylacetonates. In the first two groups its values mostly lie above the enthalpies. On r²SCAN+rVV10's structures the four shares were 4, 8, 50 and 52% in HSE06-D3(BJ); 11, 10, 39 and 46% in rev-vdW-DF2; 43, 42, 41 and 53% in RPBE; 4, 5, 35 and 24% in ωB97M-V.", "Energies are electronic ones, extrapolated to no smearing, with no zero-point, thermal or entropy terms and no spin–orbit coupling. They hold for this slab and coverage, and the slab's size wasn't varied for this case.", "Products in which the halogen has also taken the site of one of the surface's O weren't sought, so the series leave out the few that turned up. "], "doubts": ["Some of these results are doubtful; see the notes after them."], "reacting_bonds": {"site_and_mechanism": "Mo goes to a bridging O of the same Ti atom", "bonds_to_form": ["F197–Ti181", "Mo193–O189"], "bonds_to_break": ["Mo193–F197"], "bonds_free_to_break_or_stay": ["O189–Ti181"]}, "outcome": "One saddle was found on the path.", "values": [{"quantity": "barrier", "definition": "The energy of the saddle less that of the path's start.", "eV": {"r²SCAN+rVV10": 0.27, "HSE06-D3(BJ)": 0.23, "rev-vdW-DF2": 0.32, "RPBE": 0.34}, "agreement": "The slab's 3 methods with dispersion span 0.09 eV, or 33% of r²SCAN+rVV10's value.", "zero_point_term_to_add_eV": {"r²SCAN+rVV10": 0.0}}, {"quantity": "saddle's energy from the gas", "definition": "The energy of the saddle less that of the reactants apart. It's negative where the saddle lies below the gas's level.", "eV": {"r²SCAN+rVV10": -0.32, "HSE06-D3(BJ)": -0.37, "rev-vdW-DF2": -0.07, "RPBE": 0.64}, "agreement": "The slab's 3 methods with dispersion agree on the sign, and span 0.30 eV, or 94% of r²SCAN+rVV10's value. RPBE, without dispersion, has the opposite sign to r²SCAN+rVV10.", "zero_point_term_to_add_eV": {"r²SCAN+rVV10": 0.02}}, {"quantity": "reverse barrier", "definition": "The energy of the saddle less that of the path's end.", "eV": {"r²SCAN+rVV10": 1.81, "HSE06-D3(BJ)": 1.89, "rev-vdW-DF2": 1.62, "RPBE": 1.27}, "agreement": "The slab's 3 methods with dispersion span 0.27 eV, or 15% of r²SCAN+rVV10's value.", "zero_point_term_to_add_eV": {"r²SCAN+rVV10": -0.01}}, {"quantity": "largest rise", "definition": "Each method's own largest rise from one state to a later one, between the reactants and the products, among the states that it calculated. In r²SCAN+rVV10 it's from the path's start to the saddle.", "eV": {"r²SCAN+rVV10": 0.27, "HSE06-D3(BJ)": 0.23, "rev-vdW-DF2": 0.32, "RPBE": 0.64}, "agreement": "The slab's 3 methods with dispersion span 0.09 eV, or 33% of r²SCAN+rVV10's value.", "zero_point_term_to_add_eV": {"r²SCAN+rVV10": 0.0}}, {"quantity": "adsorption energy", "definition": "The energy of the path's start less that of the reactants apart. It's negative where the gas binds, before it reacts. Only places near the reacting sites were searched.", "eV": {"r²SCAN+rVV10": -0.6, "HSE06-D3(BJ)": -0.6, "rev-vdW-DF2": -0.39, "RPBE": 0.3}, "agreement": "The slab's 3 methods with dispersion agree on the sign, and span 0.21 eV, or 35% of r²SCAN+rVV10's value. RPBE, without dispersion, has the opposite sign to r²SCAN+rVV10.", "zero_point_term_to_add_eV": {"r²SCAN+rVV10": 0.02}}, {"quantity": "reaction energy", "definition": "The energy of the path's end less that of the reactants apart. It's negative where the step releases energy. The product is the minimum in which this path ends, and may not be the lowest.", "eV": {"r²SCAN+rVV10": -2.13, "HSE06-D3(BJ)": -2.27, "rev-vdW-DF2": -1.69, "RPBE": -0.63}, "agreement": "The slab's 3 methods with dispersion agree on the sign, and span 0.58 eV, or 27% of r²SCAN+rVV10's value. RPBE, without dispersion, has the same sign as r²SCAN+rVV10.", "zero_point_term_to_add_eV": {"r²SCAN+rVV10": 0.03}}], "rate_constants": {"about": "log₁₀ of rates in s⁻¹ over one saddle at one site, by harmonic transition-state theory. Each takes its method's energies, and r²SCAN+rVV10's quantum vibrations of the atoms that the zero-point terms cover, with those under 50 cm⁻¹ raised to that. The spread is that of the methods with dispersion. It isn't the whole error, since tunnelling, other paths, anharmonic motion and the other atoms' entropy are left out. None is given where a barrier is too low for the theory, or from a molecule that the method binds by under 3kT. They haven't been checked against measurements, and aren't rates of growth or etching.", "tables": [{"of": "From the gas over the saddle. It's for a free site and an ideal gas at 1 Torr, and holds while adsorbed molecules mostly desorb again. None is given where they would mostly fill the site.", "rates": [{"celsius": 150, "log10_per_second": {"r²SCAN+rVV10": 4.2, "HSE06-D3(BJ)": null, "rev-vdW-DF2": 1.1, "RPBE": -7.3}}, {"celsius": 250, "log10_per_second": {"r²SCAN+rVV10": 3.6, "HSE06-D3(BJ)": 4.1, "rev-vdW-DF2": 1.2, "RPBE": -5.6}, "spread_in_decades": 2.9}, {"celsius": 350, "log10_per_second": {"r²SCAN+rVV10": 3.3, "HSE06-D3(BJ)": 3.7, "rev-vdW-DF2": 1.2, "RPBE": -4.5}, "spread_in_decades": 2.5}]}, {"of": "From the path's start over the saddle. The molecule can desorb instead, so this doesn't rank gases by how readily they react.", "rates": [{"celsius": 150, "log10_per_second": {"r²SCAN+rVV10": 8.8, "HSE06-D3(BJ)": 9.3, "rev-vdW-DF2": 8.2, "RPBE": null}, "spread_in_decades": 1.1}, {"celsius": 250, "log10_per_second": {"r²SCAN+rVV10": 9.4, "HSE06-D3(BJ)": 9.9, "rev-vdW-DF2": 8.9, "RPBE": null}, "spread_in_decades": 1.0}, {"celsius": 350, "log10_per_second": {"r²SCAN+rVV10": 9.8, "HSE06-D3(BJ)": 10.2, "rev-vdW-DF2": 9.4, "RPBE": null}, "spread_in_decades": 0.8}]}, {"of": "Backwards from the path's end over the saddle.", "rates": [{"celsius": 150, "log10_per_second": {"r²SCAN+rVV10": -8.5, "HSE06-D3(BJ)": -9.5, "rev-vdW-DF2": -6.2, "RPBE": -2.0}, "spread_in_decades": 3.3}, {"celsius": 250, "log10_per_second": {"r²SCAN+rVV10": -4.3, "HSE06-D3(BJ)": -5.2, "rev-vdW-DF2": -2.5, "RPBE": 0.9}, "spread_in_decades": 2.7}, {"celsius": 350, "log10_per_second": {"r²SCAN+rVV10": -1.5, "HSE06-D3(BJ)": -2.2, "rev-vdW-DF2": 0.0, "RPBE": 2.8}, "spread_in_decades": 2.2}]}]}, "notes": ["A separate search over sites and conformers found no product of this equation alone that lies more than 0.05 eV below this path's.", "HSE06-D3(BJ)'s values are less sure, since the program warned of the path's end (dispersion reference change).", "D3's coefficients for Mo switch near these structures, by a step of about 0.08 eV for each such atom, so HSE06-D3(BJ)'s values, and any that build on them, are less sure."], "states": {"about": "All of these are r²SCAN+rVV10's, unless a key names another method. An atom's number is its place in the cell, and a bonded neighbour is any atom within about 1.3 times the sum of the covalent radii, which at a saddle can be a mere contact. Energies count from the surface before the step, with any arriving gas far away. An imaginary wavenumber is from DFT's curvature along a direction that the optimiser's model gave, so its size is a lower limit. A slab's gap and edges are those of the whole thin slab at its k-points, surface states and underside included, so they aren't the material's own. Where a molecule has no bound empty level, its LUMO is a state of its box. The dipole is the whole cell's, and is positive where its positive end is on top.", "in_order": [{"state": "the surface before the step", "is": "a minimum", "lengths_Å": {"O189–Ti181": 1.82}, "bonded_neighbours_Å": {"Ti181": "O149 1.77, O189 1.82, O173 1.97, O175 1.97, O164 2.03", "O189": "Ti181 1.82, Ti157 1.84"}, "bader_charges_e": {"Ti181": 2.29, "O189": -1.04}, "gap_eV": {"r²SCAN+rVV10": 2.84, "HSE06-D3(BJ)": 3.98}, "band_edges_from_the_vacuum_eV": {"r²SCAN+rVV10": {"highest_filled": -7.83, "lowest_empty": -4.99}, "HSE06-D3(BJ)": {"highest_filled": -8.55, "lowest_empty": -4.58}}, "dipole_e_Å": 0.01}, {"state": "the arriving gas", "is": "a molecule of MoF₆", "lengths_Å": {"Mo193–F197": 1.83}, "bonded_neighbours_Å": {"Mo193": "F196 1.83, F199 1.83, F198 1.83, F194 1.83, F197 1.83, F195 1.83", "F197": "Mo193 1.83"}, "bader_charges_e": {"Mo193": 3.25, "F197": -0.54}, "homo_lumo_gap_eV": {"r²SCAN+rVV10": 4.87, "HSE06-D3(BJ)": 6.23}}, {"state": "the path's start", "is": "a minimum", "energy_eV": -0.6, "lengths_Å": {"F197–Ti181": 2.55, "Mo193–O189": 4.04, "Mo193–F197": 1.86, "O189–Ti181": 1.82}, "bonded_neighbours_Å": {"Ti181": "O149 1.78, O189 1.82, O175 1.96, O173 1.97, O164 2.04", "O189": "Ti181 1.82, Ti157 1.84", "Mo193": "F196 1.82, F199 1.82, F195 1.82, F198 1.82, F197 1.86, F194 1.86", "F197": "Mo193 1.86"}, "bader_charges_e": {"Ti181": 2.31, "O189": -1.04, "Mo193": 3.24, "F197": -0.59, "sum over the atoms from the gas": -0.04}, "gap_eV": {"r²SCAN+rVV10": 0.81, "HSE06-D3(BJ)": 1.66}, "dipole_e_Å": 0.29, "other_bonds_since_the_reactants": "Ti183–F194 formed"}, {"state": "the saddle", "is": "a saddle", "energy_eV": -0.32, "lengths_Å": {"F197–Ti181": 2.26, "Mo193–O189": 2.91, "Mo193–F197": 1.91, "O189–Ti181": 1.85}, "angles_deg": {"Mo193–F197–Ti181": 122, "O189–Ti181–F197": 76, "F197–Mo193–O189": 60, "Ti181–O189–Mo193": 98}, "imaginary_wavenumber_per_cm": 51, "bonded_neighbours_Å": {"Ti181": "O149 1.79, O189 1.85, O173 1.96, O175 1.97, O164 2.02, F197 2.26", "O189": "Ti157 1.84, Ti181 1.85", "Mo193": "F195 1.81, F196 1.82, F194 1.83, F198 1.83, F199 1.83, F197 1.91", "F197": "Mo193 1.91, Ti181 2.26"}, "bader_charges_e": {"Ti181": 2.33, "O189": -1.08, "Mo193": 3.23, "F197": -0.64, "sum over the atoms from the gas": -0.03}, "gap_eV": {"r²SCAN+rVV10": 1.32, "HSE06-D3(BJ)": 2.23}, "dipole_e_Å": 0.06}, {"state": "the path's end", "is": "a minimum", "energy_eV": -2.13, "lengths_Å": {"F197–Ti181": 1.78, "Mo193–O189": 1.73, "Mo193–F197": 3.36, "O189–Ti181": 2.78}, "bonded_neighbours_Å": {"Ti181": "F197 1.78, O164 1.85, O149 1.88, O175 1.96, O173 1.96", "O189": "Mo193 1.73, Ti157 2.12", "Mo193": "O189 1.73, F199 1.81, F194 1.81, F198 1.85, F196 1.98, F195 1.98", "F197": "Ti181 1.78"}, "bader_charges_e": {"Ti181": 2.36, "O189": -0.92, "Mo193": 3.12, "F197": -0.63, "sum over the atoms from the gas": -0.52}, "gap_eV": {"r²SCAN+rVV10": 1.94, "HSE06-D3(BJ)": 2.96}, "dipole_e_Å": -0.44, "other_bonds_since_the_reactants": "Ti182–F195 and Ti184–F196 formed"}]}, "structures": {"about": "Positions in Å of the reacting groups and the atoms that hold them, with the vacuum along +z. The minima and saddles are r²SCAN+rVV10's. The slab is periodic in its plane, so two bonded atoms may be printed a cell apart.", "the path's start": "O149 3.98 8.71 16.44; Ti157 2.55 9.84 17.40; O164 6.36 7.02 17.39; O173 4.07 6.36 18.16; O175 6.28 9.44 17.98; Ti181 4.78 8.18 17.94; Ti182 -0.46 9.71 17.92; Ti183 7.04 11.24 17.94; Ti184 1.78 12.75 17.92; O189 3.51 9.16 18.81; Mo193 6.50 9.32 21.52; F194 7.43 10.28 20.22; F195 5.61 8.41 22.81; F196 5.05 10.37 21.20; F197 5.85 8.13 20.25; F198 7.12 10.48 22.78; F199 7.97 8.26 21.72", "the saddle": "O149 4.02 8.74 16.44; Ti157 2.55 9.85 17.38; O164 6.36 7.03 17.39; O173 4.06 6.36 18.12; O175 6.31 9.43 18.08; Ti181 4.80 8.17 17.96; Ti182 -0.46 9.71 17.92; Ti183 7.03 11.24 17.91; Ti184 1.78 12.75 17.92; O189 3.49 9.17 18.81; Mo193 4.69 9.19 21.46; F194 6.19 10.10 20.95; F195 3.16 8.21 21.46; F196 3.78 10.67 20.94; F197 5.29 7.93 20.15; F198 4.41 9.92 23.11; F199 5.67 8.06 22.53", "the path's end": "O149 3.88 8.86 16.68; Ti157 2.36 9.98 17.12; O164 6.31 7.07 17.38; O173 4.01 6.36 18.04; O175 6.31 9.48 18.04; Ti181 4.92 8.09 18.05; Ti182 -0.52 9.73 18.07; Ti183 7.00 11.29 17.92; Ti184 1.75 12.80 18.07; O189 2.86 9.61 19.15; Mo193 2.26 10.06 20.71; F194 3.80 10.54 21.53; F195 0.48 9.60 19.96; F196 2.17 11.89 19.96; F197 4.86 8.14 19.83; F198 1.17 10.86 21.97; F199 2.26 8.44 21.53"}, "notes_on_the_results": {"doubts": ["Another proposed path, which might be lower, came to nothing in DFT. It reacted in another way first.", "One of the potential's lowest adsorbed complexes reacted as DFT relaxed it, by this step or another, so there may be a way with no barrier."]}, "run_times": ["search for a molecule's low forms with the learned potential OrbMol-v2 (7 atoms): 17 s on 8 vCPUs (Intel Xeon).", "search for the step's paths with the learned potential PET-MAD and D3(BJ) (199 atoms): 8,611 s on 16 vCPUs (AMD EPYC).", "r²SCAN+rVV10 relaxation, with the learned potential PET-MAD choosing the steps, 7 runs (192 to 199 atoms): 140 to 440 s each on 16 vCPUs (AMD EPYC, AMD EPYC 9755, Intel Xeon 6975P-C).", "r²SCAN+rVV10 single point, with a search for lower electronic states, 10 runs (192 to 199 atoms): 195 to 398 s each on 16 vCPUs (AMD EPYC, AMD EPYC 9755, Intel Xeon 6975P-C, Intel Xeon Platinum 8488C).", "r²SCAN+rVV10 relaxation of a molecule in the DFT code, with the learned potential PET-MAD choosing the steps (7 atoms): 23 s on 8 vCPUs (AMD EPYC).", "r²SCAN+rVV10 single point of a molecule in the DFT code, with a search for lower electronic states (7 atoms): 30 s on 8 vCPUs (AMD EPYC).", "r²SCAN+rVV10 search for saddles and their ends in the DFT code, with the learned potential PET-MAD choosing the steps (199 atoms): 8,193 s on 16 vCPUs (Intel Xeon Platinum 8488C).", "search for the lowest product with the learned potential PET-MAD and D3(BJ) (199 atoms): 715 s on 16 vCPUs (Intel Xeon).", "rev-vdW-DF2 single point of a molecule in the DFT code, with a search for lower electronic states (7 atoms): 23 s on 8 vCPUs (Intel Xeon).", "RPBE single point of a molecule in the DFT code, with a search for lower electronic states (7 atoms): 14 s on 8 vCPUs (Intel Xeon).", "HSE06-D3(BJ) single point of a molecule in the DFT code, with a search for lower electronic states (7 atoms): 9 s on one H200.", "rev-vdW-DF2 single point, with a search for lower electronic states (192 atoms): 76 s on 16 vCPUs (AMD EPYC).", "RPBE single point, with a search for lower electronic states (192 atoms): 65 s on 16 vCPUs (AMD EPYC).", "HSE06-D3(BJ) single point, with a search for lower electronic states (192 atoms): 24 s on one H200.", "rev-vdW-DF2 single points on 3 structures in the DFT code, with a search for lower electronic states (199 atoms): 394 s on 16 vCPUs (Intel Xeon 6975P-C).", "RPBE single points on 3 structures in the DFT code, with a search for lower electronic states (199 atoms): 396 s on 16 vCPUs (Intel Xeon 6975P-C).", "HSE06-D3(BJ) single points on 3 structures in the DFT code, with a search for lower electronic states (199 atoms): 86 s on one H100.", "r²SCAN+rVV10 force constants by finite differences in the DFT code, 4 runs (192 to 199 atoms): 585 to 2,681 s each on 16 vCPUs (AMD EPYC, AMD EPYC 9755).", "r²SCAN+rVV10 force constants by finite differences in the DFT code (7 atoms): 143 s on 8 vCPUs (AMD EPYC)."]}